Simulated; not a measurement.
{"formula": "La10Os2I15", "space_group": "P-1", "property": "orbital make-up of the electronic states", "method": {"name": "r²SCAN+rVV10, with Löwdin's projections of the states", "program": "our DFT code", "known_error": "In our tests on 61 crystals, our DFT code and VASP agreed within 0.05 eV on a centre and 1 point on a share nine times in ten, but another choice of orbitals often changes a share by 10 to 60% of itself, and typically moves a centre by 0.1 eV, or by 0.3 for an early metal's d and 0.7 for a metal's p."}, "notes": ["Our DFT code projects the states on free atoms' orbitals, made orthogonal by Löwdin's method, and our own script averages over energy, so counts and shares are approximate.", "A shell's centre is the mean energy of the middle 80% of its filled states, over all its element's atoms, and its marks are the means around their 10% and 90% points. Its count includes its share of the bonds, so a formally empty shell has one too.", "Energies are from the valence-band top, and states are counted down to −12 eV, or −17 for La 5d and I 5p. A shell may have gaps between its marks, so its centre is a mean and needn't be a level. Weight in a distant band can pull a mark far out, and the centre too.", "The shares of the highest filled and the lowest empty state are means over any states that are degenerate with them. Those within 0.3 eV can differ, since a flatter band nearby can outweigh that state.", "The rest of the states lies in shells that aren't named, such as most elements' outer s, or in no orbital, as between the atoms. Most metals' empty p shells aren't projected on, so their neighbours' counts and shares take in part of that weight.", "The d shell of La is wide enough to take in part of the neighbours' states, so its weight in the filled states can be too high.", "The f shell of La is empty in the free atom, so its count is mixed in from other states, and its weight in the filled states depends much on the projection.", "r²SCAN puts the empty f levels of La too low, so their share of the lowest empty states can be too high.", "These states are calculated without spin–orbit coupling, which would split I 5p and Os 5d.", "The remaining notes are on the crystal's structure and ground state.", "r²SCAN+rVV10 can choose the wrong magnetic order, or give one to a crystal that really has none."], "caution": "The crystal's structure or ground state is in some doubt; see the notes after the results.", "structure": {"cell": {"a": 10.049, "b": 11.04, "c": 11.739, "alpha": 91.45, "beta": 114.01, "gamma": 110.51}, "sites": [["La", "2i", 0.1956, 0.5898, 0.7189], ["La", "2i", 0.2627, 0.9126, 0.9429], ["La", "2i", 0.3333, 0.2519, 0.1797], ["La", "2i", 0.4152, 0.9531, 0.6727], ["La", "2i", 0.4768, 0.2946, 0.9081], ["Os", "2i", 0.4673, 0.8245, 0.8794], ["I", "1a", 0, 0, 0], ["I", "2i", 0.076, 0.353, 0.2356], ["I", "2i", 0.1105, 0.7034, 0.4606], ["I", "2i", 0.1578, 0.058, 0.6961], ["I", "2i", 0.2265, 0.4096, 0.943], ["I", "2i", 0.2828, 0.7586, 0.1847], ["I", "2i", 0.3512, 0.1141, 0.4214], ["I", "2i", 0.4063, 0.4565, 0.6547]], "relaxed_in": "r²SCAN+rVV10", "starting_structure": "a calculated one from the Materials Project"}, "values": {"filled_shells": {"La 5d": {"electrons_per_atom": 2.0, "centre_eV": -2.98, "lower_mark_eV": null, "upper_mark_eV": -0.2}, "La 4f": {"electrons_per_atom": 0.2, "centre_eV": -2.51, "lower_mark_eV": -4.3, "upper_mark_eV": -0.4}, "Os 5d": {"electrons_per_atom": 6.9, "centre_eV": -2.25, "lower_mark_eV": -2.8, "upper_mark_eV": -1.8}, "I 5p": {"electrons_per_atom": 5.3, "centre_eV": -4.21, "lower_mark_eV": -5.2, "upper_mark_eV": -3.3}}, "shares_within_0.3_eV_of_the_valence_band_top_percent": {"La 5d": 72, "I 5p": 6, "La 4f": 5, "Os 5d": 1, "the rest": 16}, "shares_within_0.3_eV_of_the_conduction_band_bottom_percent": {"La 5d": 72, "La 4f": 8, "I 5p": 6, "Os 5d": 2, "the rest": 12}, "shares_of_the_highest_filled_state_percent": {"La 5d": 73, "I 5p": 7, "La 4f": 5, "Os 5d": 1, "the rest": 14}, "shares_of_the_lowest_empty_state_percent": {"La 5d": 77, "La 4f": 8, "I 5p": 7, "Os 5d": 2, "the rest": 7}, "other_spins_edge_below_the_valence_band_top_eV": 0.03, "other_spins_edge_above_the_conduction_band_bottom_eV": 0.01, "top_and_bottom_have_opposite_spins": true}, "ground_state": {"method": "r²SCAN+rVV10", "program": "our DFT code", "energy_above_hull_meV_per_atom": 0, "magnetic_order": "ferromagnetic", "kind_of_order_is_decided_in_this_method": false}, "notes_on_the_results": {"notes": ["Part of La 5d lies far down, among the s bands, which pull its lower mark down to −7.6 eV, so that isn't given as a value.", "The remaining notes are on the crystal's structure and ground state.", "The magnetic order is undecided, since a rougher run with opposed spins, which are slight within the atomic spheres, ended near or below parallel spins and wasn't followed up.", "The ground state's band edges weren't searched for again with spin–orbit coupling, so its gap with that may be too wide.", "In r²SCAN+rVV10, a gap as narrow as this crystal's is often half the real one, or less."]}, "run_times": {"this_property": ["Our DFT code, r²SCAN+rVV10 single point with density of states (27 atoms, 36 k-points, 252-point k-mesh for the density of states, spin-polarised): 27 min on 16 vCPUs (Intel Xeon)."]}}